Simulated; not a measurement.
{"formula": "BaPdTeO6", "space_group": "P312", "property": "second-order optical susceptibility", "method": {"name": "r²SCAN perturbation theory to third order, for the electrons at low frequency with the ions held", "program": "The DFT code, with our own scripts for the figures over directions", "known_error": "In our tests on 17 crystals with gaps over 1.5 eV in r²SCAN, a main entry was typically 15% from the one measured with infrared light and at worst 3 times it, in NaNO₂, and small entries were far rougher."}, "notes": ["The response has local fields but no excitons, and keeps r²SCAN's own gap, which is about 2.1 eV on its k-mesh, though a mesh can miss the band edges.", "d is half of χ⁽²⁾, in Voigt's notation with x along a and z along c. Symmetry, and Kleinman's at low frequency, gives the entries that aren't listed, and all change sign in the inverted crystal.", "A powder's d is Kurtz and Perry's root mean square over orientations, which ignores phase matching. The largest d is a size, without its sign.", "A direction in square brackets is a lattice vector's.", "The values leave out spin–orbit coupling.", "The remaining notes are on the crystal's structure and ground state.", "In our tests on compounds of Rh, Ir, Pd, Pt or Au with oxygen or a halogen, the gap in r²SCAN was typically 30 to 50% narrower than HSE06's, which may itself be too wide."], "structure": {"cell": {"a": 5.22, "c": 5.841}, "sites": [["Ba", "1a", 0, 0, 0], ["Pd", "1d", "1/3", "2/3", 0.5], ["Te", "1f", "2/3", "1/3", 0.5], ["O", "6l", 0.3798, 0.0095, 0.6873]], "relaxed_in": "r²SCAN", "starting_structure": "a calculated one from the Alexandria database"}, "values": {"powder_d_pm_per_V": 7.54, "largest_d_with_pump_and_harmonic_polarised_alike_pm_per_V": 10.9, "light_polarised_for_that_d": "along [1 −1 0]", "d_pm_per_V": {"d22": 10.9}, "refractive_indices_for_light_polarised": {"across c": 2.235, "along c": 1.808}, "miller_ratio_pm_per_V": 0.189}, "ground_state": {"method": "r²SCAN", "program": "dft", "energy_above_hull_meV_per_atom": 0, "magnetic_order": "none"}, "notes_on_the_results": {"notes": ["Miller's ratio is the powder's d over the cube of the mean linear susceptibility. The run bounds its own numerical error at 0.01 pm/V in an entry of d."]}, "run_times": {"this_property": ["r²SCAN DFPT Raman tensors and χ⁽²⁾ with their ground state (9 atoms, 100 k-points, further k-points of its own for the field's response): 42 s on 16 vCPUs (AMD EPYC)."]}}